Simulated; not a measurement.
{"formula": "Dy4Te3S4", "space_group": "C2/m", "property": "lattice thermal conductivity", "of": {"temperature_K": 600}, "method": {"name": "the phonons' Boltzmann equation by relaxation times, with three-phonon and isotope scattering, and wave-like tunnelling between branches, on forces from r²SCAN+rVV10", "program": "Our DFT code and phono3py 4.13, with our own scripts for the force constants", "known_error": "In our tests near 300 K, some in PBEsol, crystals that were too anharmonic for this method or had imaginary modes came out at 0.3 to 4 times the measured value."}, "notes": ["The crystal is taken as perfectly ordered, and any mixing of its elements on one kind of site, as in a solid solution, would usually lower the conductivity, and greatly if their masses differ widely.", "Wavevectors q are in the reciprocal axes of the conventional cell.", "Our tests of these vibrations against measurement had no crystal with a partly filled 4f shell in the core.", "The values leave out spin–orbit coupling.", "The remaining notes are on the crystal's structure and ground state.", "Dy is calculated as trivalent, with its 4f electrons held in the core, so their moment and levels are left out. Its PAW file is pslibrary's, regenerated with an added f projector that was set by agreement with VASP.", "The gap in r²SCAN+rVV10 is typically 20 to 30% too narrow, by our tests.", "The ground state's values with spin–orbit coupling are our DFT code's without it, plus the changes that VASP finds in r²SCAN, since our DFT code can't add it with our PAW files that hold 4f electrons in the core."], "caution": "Some of these results are doubtful; see the notes after them.", "values": {"conductivity_W_per_m_K": null}, "structure": {"cell": {"a": 6.693, "b": 13.771, "c": 6.68, "beta": 103.2}, "sites": [["Dy", "8j", 0.2394, 0.3394, 0.744], ["Te", "2a", 0, 0, 0], ["Te", "4i", 0.3673, 0, 0.6348], ["S", "4g", 0, 0.2824, 0], ["S", "4h", 0, 0.2113, 0.5]], "relaxed_in": "r²SCAN+rVV10", "starting_structure": "a calculated one from the Materials Project"}, "ground_state": {"method": "r²SCAN+rVV10", "program": "our DFT code", "energy_above_hull_meV_per_atom": 0, "magnetic_order_without_4f_moments": "none"}, "notes_on_the_results": {"notes": ["The conductivity isn't settled, since the fitted force constants give imaginary phonons, among them one of 14i cm⁻¹ at q = (1/3, 1/3, 1/3) (in the Brillouin zone of C2/m), with 99% of its kinetic energy on Te (95% on Te1), so the crystal may be unstable at 0 K in this method, though the error from the fit or the k-points can be as large in a soft mode.", "With the imaginary modes simply left out, phono3py gives 0.66 W/(m K) at 600 K, as a mean over directions, with principal values from 0.47 to 0.87. That is by relaxation times and tunnelling, and without four-phonon scattering. It may be far off, and counts as no value. In our test in DFT, five real crystals with modes of up to 110i cm⁻¹ came out at 0.3 to 1.9 times their measured conductivities.", "The 4f levels that are held in the core, which scatter phonons in a real crystal, are left out. An element's sites are numbered in the order in which the structure lists them.", "Its harmonic spectrum, by frozen waves, leaves it unsettled whether any mode is imaginary. The lowest came out at 6i cm⁻¹ at q = (1/2, 1/2, 1/2)."]}, "run_times": {"this_property": ["Drawing of randomly displaced supercells: 1 s on 4 vCPUs (AMD EPYC).", "Our DFT code, r²SCAN+rVV10 single point, 132 runs: from 7 s (33 atoms, 9 k-points) to 33 s (55 atoms, 12 k-points) on 16 vCPUs (AMD EPYC), summing to 35 min.", "Our DFT code, r²SCAN DFPT permittivity and Born charges with their ground state (11 atoms, 60 k-points, 96-point k-mesh for the field's response in a reduced basis, 1,280-point k-mesh for the sum of the electric susceptibility): 3.3 min on 16 vCPUs (AMD EPYC).", "phono3py, harmonic phonons, after a fit of force constants to given forces (11 atoms, 810 q-points): 61 s on 16 vCPUs (Intel Xeon).", "phono3py, phonon Boltzmann transport by relaxation times with three-phonon scattering, after a fit of force constants to given forces (11 atoms, 810 q-points): 2.8 min on 16 vCPUs (Intel Xeon).", "Together these used 11 vCPU-hours."]}}